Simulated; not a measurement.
{"conductor": "MoSi2 (C11b)", "space_group": "I4/mmm (139)", "shape": "a free-standing (101) film with both faces ending in Si that, as cut, lies 0.99 Å above the next layer, of Mo", "atoms_in_the_bare_cut's_repeat": "Mo2Si4", "cover_on_the_upper_face": "N", "nominal_thickness_nm_at_r²SCAN's_lattice": 0.59, "series": ["The (101) films of MoSi2 (C11b) with both faces ending in Si that, as cut, lies 0.99 Å above the next layer, of Mo, with N on the upper face", "Covers on the 0.59 nm (101) film of MoSi2 (C11b) with both faces ending in Si that, as cut, lies 0.99 Å above the next layer, of Mo"], "about": "The ballistic conductance counts the channels that are open along the current, with the atoms at rest. It's the most that this perfect periodic structure could pass, with ideal contacts, and isn't a resistivity: a real line conducts far less once it's longer than a mean free path, and roughness can scatter its surface's states most.", "method": "Plane-wave PAW DFT in VASP, in r²SCAN, PBEsol and RPBE, at 450 eV, with the datasets N, Si and Mo_pv, about 13 Å of vacuum and no dipole correction. The structure is r²SCAN's, and in PBEsol and RPBE it's scaled evenly to that method's own bulk volume, without being relaxed again. The self-consistent run, which gives the work function, has a Gaussian smearing of 0.06 eV, and k-points that span 60 Å or more. In its fixed potential we took the bands and their slopes at 813 k-points in r²SCAN, on a mesh that is 2 times as fine near the Fermi level. Our own script then continued each level linearly across its cell of that mesh, found the chemical potential at 300 K, and averaged the number of open channels over the electrons' energies. The bulk's values are calculated likewise, along the same direction. The nominal thickness is that of a layer that holds the conductor's atoms at the bulk's mean volume for an atom. The adsorption energy is over the bare film and half of a molecule of N2, at 0 K and with no zero-point energy, so a negative one binds. 1 fΩ m² is 10⁻¹⁵ Ω m², and one quantum is 77.5 µS.", "structure_found_by": "It's a flat cut through the crystal. It keeps r²SCAN's bulk lattice along its plane, in the shortest repeat. PBEsol relaxed all its atoms, both as cut and from a shaken start with no symmetry. The shaken one ended no lower, to within 4 meV, so r²SCAN then relaxed the other. Longer repeats and other packings weren't searched, so it needn't be the lowest form, and a real film might reconstruct or break up. One N atom in each repeat was then set on the upper face at 6 places in turn, and the whole film was shaken and relaxed in PBEsol. Those ended up to 0.83 eV apart, and r²SCAN relaxed the lowest, in any symmetry that it nearly had and that cost it no energy. It did the same for the next that was over 0.02 eV higher, and this is the lower of the two. Other coverages, other orders and starts beneath the face weren't tried. The cover has one atom in each repeat of the bare film, or 7.4 per nm². It's perfectly ordered, so it changes the bands but scatters nothing. Its atoms lie 3.2 Å apart, in rows that are 4.2 Å apart and run at 0° to [010] and 69° to [1-1-1]. r²SCAN's relaxation has 0.1 eV of smearing, and k-points that span 40 Å or more. With those it also tried a start with parallel moments and one with mixed signs. The cell is 0.005 eV lower with moments, so it was relaxed again with them, and the other methods start from those. Each method's final run also started from larger moments, whose state is taken, with no further relaxation, if it's over 3 meV lower. Another magnetic order may be lower still.", "tests": "Our sums gave free electrons' exact conductance within 1% in one, two and three dimensions, but they can miscount at a node or a small gap, usually upwards, unless the mesh there is very fine. Several metals' bulk conductances are within about 1% of those that a second code, our DFT code, gave by another method, and CoSi's and CuAl2's within 3%. A finer mesh moved most tested bulks' by at most about 1%. In seven films, of Cu, Ru, Mo, NiAl, MoP, CoSi and NbAs, a cutoff of 600 eV, 5 Å more vacuum, denser k-points or a finer mesh for the bands moved r²SCAN's conductance by at most 1.1%, its excess energy by 0.4% and its work function by 0.03 eV (0.7%). ", "lab_check": "The conductance hasn't been checked against measurements. The work functions missed our check, on 24 clean faces of ten elements, in films of 1.5 nm or more, against Derry, Kern and Worth's recommended values (as arXiv:1902.07811 quotes them). On average r²SCAN's were 0.28 eV (5.9%) off, PBEsol's 0.20 eV (4.2%) and RPBE's 0.41 eV (8.7%), mostly too low, where our mark was 5%. Their changes between faces were 38 to 43% off, against a mark of 35%, though about 89% had the right sign.", "doubts": ["Some of these results are doubtful; see the notes after them."], "results": {"r²SCAN": {"ballistic_conductance_along": {"[010]": {"in_quanta_of_2e2_over_h_per_nm_of_width": 4.22, "per_area_of_the_cross_section_per_fOhm_m2": 0.551, "the_bulk's_per_fOhm_m2": 0.108, "over_the_bulk's": 5.09, "over_the_bare_film's": 0.847, "quanta_with_the_chemical_potential_shifted_by_eV": {"-0.2": 5.09, "-0.1": 4.53, "+0.1": 4.55, "+0.2": 4.51}, "percent_in_the_up_spin": 45, "conductivity_over_the_bulk's_if_all_states_had_one_lifetime": 3.31}, "[1-1-1]": {"in_quanta_of_2e2_over_h_per_nm_of_width": 3.22, "per_area_of_the_cross_section_per_fOhm_m2": 0.42, "the_bulk's_per_fOhm_m2": 0.135, "over_the_bulk's": 3.11, "over_the_bare_film's": 0.695, "quanta_with_the_chemical_potential_shifted_by_eV": {"-0.2": 3.74, "-0.1": 3.47, "+0.1": 3.54, "+0.2": 3.63}, "percent_in_the_up_spin": 50, "conductivity_over_the_bulk's_if_all_states_had_one_lifetime": 1.73}}, "density_of_states_at_the_chemical_potential_per_eV_and_atom_of_the_conductor": 0.417, "the_bulk's_density_of_states": 0.0679, "mean_of_the_two_faces'_work_functions_eV": 4.85, "adsorption_energy_eV_per_atom": -0.7, "moments_in_the_atoms'_spheres_muB": {"least": -0.01, "most": 0.24, "sum": 0.25}}, "PBEsol": {"lengths_scaled_by": 0.9975, "ballistic_conductance_along": {"[010]": {"in_quanta_of_2e2_over_h_per_nm_of_width": 4.33, "per_area_of_the_cross_section_per_fOhm_m2": 0.567, "the_bulk's_per_fOhm_m2": 0.118, "over_the_bulk's": 4.82, "over_the_bare_film's": 0.844, "quanta_with_the_chemical_potential_shifted_by_eV": {"-0.2": 4.98, "-0.1": 4.71, "+0.1": 4.24, "+0.2": 4.86}, "conductivity_over_the_bulk's_if_all_states_had_one_lifetime": 2.88}, "[1-1-1]": {"in_quanta_of_2e2_over_h_per_nm_of_width": 3.47, "per_area_of_the_cross_section_per_fOhm_m2": 0.455, "the_bulk's_per_fOhm_m2": 0.156, "over_the_bulk's": 2.92, "over_the_bare_film's": 0.767, "quanta_with_the_chemical_potential_shifted_by_eV": {"-0.2": 3.63, "-0.1": 3.36, "+0.1": 3.74, "+0.2": 3.72}, "conductivity_over_the_bulk's_if_all_states_had_one_lifetime": 1.49}}, "density_of_states_at_the_chemical_potential_per_eV_and_atom_of_the_conductor": 0.597, "the_bulk's_density_of_states": 0.0801, "mean_of_the_two_faces'_work_functions_eV": 4.82, "adsorption_energy_eV_per_atom": -0.69, "moments_in_the_atoms'_spheres_muB": "none"}, "RPBE": {"lengths_scaled_by": 1.0085, "ballistic_conductance_along": {"[010]": {"in_quanta_of_2e2_over_h_per_nm_of_width": 4.27, "per_area_of_the_cross_section_per_fOhm_m2": 0.553, "the_bulk's_per_fOhm_m2": 0.112, "over_the_bulk's": 4.96, "over_the_bare_film's": 0.863, "quanta_with_the_chemical_potential_shifted_by_eV": {"-0.2": 4.99, "-0.1": 4.72, "+0.1": 4.25, "+0.2": 4.76}, "conductivity_over_the_bulk's_if_all_states_had_one_lifetime": 2.95}, "[1-1-1]": {"in_quanta_of_2e2_over_h_per_nm_of_width": 3.47, "per_area_of_the_cross_section_per_fOhm_m2": 0.45, "the_bulk's_per_fOhm_m2": 0.145, "over_the_bulk's": 3.1, "over_the_bare_film's": 0.757, "quanta_with_the_chemical_potential_shifted_by_eV": {"-0.2": 3.62, "-0.1": 3.41, "+0.1": 3.74, "+0.2": 3.65}, "conductivity_over_the_bulk's_if_all_states_had_one_lifetime": 1.59}}, "density_of_states_at_the_chemical_potential_per_eV_and_atom_of_the_conductor": 0.628, "the_bulk's_density_of_states": 0.0802, "mean_of_the_two_faces'_work_functions_eV": 4.69, "adsorption_energy_eV_per_atom": -0.24, "moments_in_the_atoms'_spheres_muB": "none"}}, "agreement_on_the_conductance_per_area": {"[010]": {"range_across_methods_as_percent_of_their_mean": 3, "it_is": "above the bulk's in every method"}, "[1-1-1]": {"range_across_methods_as_percent_of_their_mean": 8, "it_is": "above the bulk's in every method"}}, "inside_the_film": {"about": "In r²SCAN. The shares of the conductance along [010] weigh each state by its projections on the atoms' spheres, which favour d orbitals.", "layers": 6, "spacings_of_the_top_layers_in_the_bulk_and_here_A": [[0.994, 1.257], [0.994, 1.142], [0.976, 0.759]], "the_cover": {"atoms_per_nm2": 7.4, "height_over_the_conductor's_highest_atom_A": 0.38, "bonds_within_1.25_times_its_shortest_A": {"Si": [1.78, 1.78], "Mo": [2.08]}, "percent_of_the_conductance": 6.0}, "percent_of_the_conductance_by_layer_from_the_top": [["Si", 2.6], ["Mo", 49.8], ["Si", 3.1], ["Si", 2.2], ["Mo", 27.4], ["Si", 9.1]]}, "structure_in_r²SCAN": {"repeat_A": [[3.2033, 0.0, 0.0], [1.6017, 4.2253, 0.0]], "currents'_directions": {"[010]": [1.0, 0.0, 0.0], "[1-1-1]": [0.354, 0.935, 0.0]}, "atoms_A": [["Si", 1.36, 3.155, 7.742], ["Mo", 1.36, 5.592, 8.649], ["Si", 2.962, 3.853, 9.614], ["Si", 2.962, 6.323, 10.374], ["Mo", 1.36, 4.523, 11.515], ["Si", 1.36, 2.258, 12.772], ["N", 2.962, 1.581, 13.15]], "their_moments_muB": [0.0, 0.01, 0.0, -0.01, 0.22, 0.0, 0.0]}, "notes_on_the_results": {"doubts": ["An atom moved by 1.4 Å from the bare film, so this has partly rebuilt itself, and may no longer have the named faces or the crystal's packing.", "It has moments in r²SCAN, unlike the bulk in these runs. r²SCAN tends to overestimate a metal's moments, so they may be too large or spurious.", "The methods differ by over half on the largest moment, which is part of their spread."]}, "run_times": ["r²SCAN relaxation of a bulk crystal, in VASP, 2 runs (3 atoms): 66 to 120 s each on 16 vCPUs (AMD EPYC).", "r²SCAN bands of a bulk crystal, in VASP (3 atoms): 1,870 s on 32 vCPUs (AMD EPYC).", "PBEsol relaxation of a bulk crystal, in VASP, 2 runs (3 atoms): 22 to 82 s each on 16 vCPUs (AMD EPYC).", "PBEsol bands of a bulk crystal, in VASP (3 atoms): 636 s on 32 vCPUs (AMD EPYC).", "RPBE relaxation of a bulk crystal, in VASP, 2 runs (3 atoms): 21 to 88 s each on 16 vCPUs (AMD EPYC).", "RPBE bands of a bulk crystal, in VASP (3 atoms): 575 s on 32 vCPUs (AMD EPYC).", "PBEsol relaxation of a film, in VASP, 10 runs (6 to 7 atoms): 32 to 464 s each on 16 vCPUs (AMD EPYC, Intel Xeon).", "r²SCAN relaxation of a film, in VASP, 4 runs (6 to 7 atoms): 278 to 519 s each on 16 vCPUs (AMD EPYC, Intel Xeon).", "r²SCAN single point of a film, in VASP, 8 runs (6 to 7 atoms): 106 to 552 s each on 16 vCPUs (AMD EPYC, Intel Xeon).", "r²SCAN bands of a film, in VASP, 2 runs (6 to 7 atoms): 1,161 to 9,083 s each on 16 vCPUs (AMD EPYC, Intel Xeon).", "r²SCAN single point of a bulk crystal, in VASP (3 atoms): 421 s on 16 vCPUs (AMD EPYC).", "PBEsol bands of a film, in VASP, 2 runs (6 to 7 atoms): 835 to 1,447 s each on 16 vCPUs (AMD EPYC).", "PBEsol single point of a bulk crystal, in VASP (3 atoms): 301 s on 16 vCPUs (AMD EPYC).", "RPBE bands of a film, in VASP, 2 runs (6 to 7 atoms): 604 to 2,251 s each on 16 vCPUs (AMD EPYC).", "RPBE single point of a bulk crystal, in VASP (3 atoms): 312 s on 16 vCPUs (AMD EPYC).", "PBEsol relaxation of a film, in VASP, which ended unfinished, 2 runs (7 atoms): 882 to 1,339 s each on 16 vCPUs (AMD EPYC).", "r²SCAN relaxation of a molecule, in VASP, 2 runs (2 atoms): 21 to 35 s each on 16 vCPUs (AMD EPYC).", "r²SCAN single point of a molecule, in VASP (2 atoms): 20 s on 16 vCPUs (AMD EPYC).", "PBEsol single point of a film, in VASP, 2 runs (6 to 7 atoms): 51 to 280 s each on 16 vCPUs (AMD EPYC, Intel Xeon).", "PBEsol relaxation of a molecule, in VASP, 2 runs (2 atoms): 8 to 25 s each on 16 vCPUs (AMD EPYC, Intel Xeon).", "PBEsol single point of a molecule, in VASP (2 atoms): 11 s on 16 vCPUs (AMD EPYC).", "RPBE single point of a film, in VASP, 2 runs (6 to 7 atoms): 66 to 194 s each on 16 vCPUs (AMD EPYC).", "RPBE relaxation of a molecule, in VASP, 2 runs (2 atoms): 7 to 18 s each on 16 vCPUs (AMD EPYC, Intel Xeon).", "RPBE single point of a molecule, in VASP (2 atoms): 19 s on 16 vCPUs (AMD EPYC)."]}